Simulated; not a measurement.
{"formula": "YPSe2S2", "space_group": "P-1", "property": "spin–orbit splittings at the band edges", "method": {"name": "r²SCAN with spin–orbit coupling", "program": "dft", "known_error": "In our tests on 11 semiconductors with no atom heavier than tellurium, r²SCAN's split-off energies were typically 5% under the measured ones (in Carrier and Wei, arXiv:cond-mat/0403409), while its gaps are usually too narrow, and its spin splittings have had only one test against measurement (Sakano et al., arXiv:1205.3005)."}, "notes": ["The bands, and so the gap, were made self-consistent with spin–orbit coupling, with no atom moved.", "The crystal has an inversion, which with time reversal keeps every level twofold, so no band's spins are split.", "Coordinates of k are in the reciprocal axes of the conventional cell.", "The remaining notes are on the crystal's structure and ground state.", "The gap in r²SCAN+rVV10 is typically 20 to 30% too narrow, by our tests."], "values": {"r²SCAN_gap_without_the_coupling_eV": 2.02, "r²SCAN_gap_with_the_coupling_eV": 2.0, "valence_top_at": "near k = (0.44, 0, −0.08)", "conduction_bottom_at": "near k = (0.1, 0.04, 0.33)", "valence_spin_splitting_meV": 0, "valence_spin_splitting_coefficient_α_eV_Å": 0, "conduction_spin_splitting_meV": 0, "conduction_spin_splitting_coefficient_α_eV_Å": 0}, "structure": {"cell": {"a": 6.524, "b": 6.733, "c": 6.853, "alpha": 86.01, "beta": 87.14, "gamma": 84.84}, "sites": [["Y", "2i", 0.2068, 0.2064, 0.0664], ["P", "2i", 0.3038, 0.7627, 0.795], ["Se", "2i", 0.1081, 0.5202, 0.7451], ["Se", "2i", 0.3777, 0.764, 0.1093], ["S", "2i", 0.1016, 0.0125, 0.7414], ["S", "2i", 0.4393, 0.2474, 0.3778]], "relaxed_in": "r²SCAN+rVV10", "starting_structure": "a calculated one from the Open Quantum Materials Database"}, "ground_state": {"method": "r²SCAN+rVV10", "program": "dft", "energy_above_hull_meV_per_atom": 4, "magnetic_order": "none"}, "notes_on_the_results": {"notes": ["Without the coupling, neither edge is a threefold level that lies clear of the other bands, so no split-off energy is given."]}, "run_times": {"this_property": ["r²SCAN single point (12 atoms, 36 k-points): 11 s on 4 vCPUs (AMD EPYC).", "r²SCAN single point (12 atoms, 144 k-points): 12 s on 16 vCPUs (AMD EPYC).", "r²SCAN single point with band energies, 2 runs (12 atoms, 36 k-points): 10 s (bands at 126 k-points) and 10 s (bands at 58 k-points) on 16 vCPUs (AMD EPYC).", "r²SCAN single point with band energies, 2 runs (12 atoms, 36 k-points, bands at 15 k-points): 11 to 20 s each on 4 vCPUs.", "r²SCAN+SOC single point with band energies (12 atoms, 36 k-points, with a search for the band edges over many further k-points): 15 s on 16 vCPUs (AMD EPYC).", "Together these used 15 vCPU-minutes."]}}